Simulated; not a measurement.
{"formula": "HoPt3", "space_group": "Pm-3m", "property": "relaxed structure and ground state", "method": {"name": "vdW-DF3-opt2", "program": "VASP 6.6.1", "in_general": "The crystal is relaxed with density functional theory in VASP, a plane-wave PAW code, using vdW-DF3-opt2, a nonlocal van der Waals functional, with spin. DFT starts from a learned potential's guess (PET-MAD or PET-OMat) where that lies near the starting structure, and from the starting structure too where the guess goes far. A few collinear magnetic orders are tried wherever a moment survives, and the relaxation keeps the starting symmetry unless such an order lowers it. All this is at 0 K, for perfectly ordered crystals, without zero-point energy, spin–orbit coupling or a Hubbard U. VASP gives the energies, forces and stresses, and our own optimiser moves the atoms and the cell, with the stress corrected for the finite cutoff.", "caveats": ["Holding 4f in the core can leave false steps in formation energy against La and Lu, which keep it in the valence. We haven't measured them in vdW-DF3-opt2. A frozen 4f shell overstates the lanthanides' contraction. In our r²SCAN tests against measured cells, insulators' volumes were typically 2% too large with Pr or Nd and 1 to 2% too small with Dy to Tm, against 0.5% too large with Y, La or Lu.", "Our PAW files hold the 4f electrons of Ho in the core, as those of a trivalent ion, so its 4f moments and levels are left out unless a method treats that shell by name."]}, "notes": ["Ho is calculated as trivalent, with its 4f electrons held in the core, so their moment and levels are left out.", "Holding 4f in the core can leave false steps in formation energy against La and Lu, which keep it in the valence. We haven't measured them in vdW-DF3-opt2. A frozen 4f shell overstates the lanthanides' contraction. In our r²SCAN tests against measured cells, insulators' volumes were typically 2% too large with Pr or Nd and 1 to 2% too small with Dy to Tm, against 0.5% too large with Y, La or Lu."], "structure": {"cell": {"a": 4.077}, "sites": [["Ho", "1a", 0, 0, 0], ["Pt", "3c", 0, 0.5, 0.5]], "relaxed_in": "vdW-DF3-opt2", "starting_structure": "a measured one from the Crystallography Open Database", "before_relaxation": {"space_group": "Pm-3m", "cell": {"a": 4.058}, "sites": [["Ho", "1a", 0, 0, 0], ["Pt", "3c", 0, 0.5, 0.5]]}}, "values": {"volume_Å3_per_atom": 16.94, "density_g_per_cm3": 18.39, "formation_energy_eV_per_atom": -1.081, "band_gap_eV": 0.0, "magnetic_order_without_4f_moments": "none"}, "measured": ["Measured at an unlisted temperature: a = 4.058 Å (Moriarty et al., Acta Crystallographica 19, 285, 1965; COD 2310228). The relaxed volume is 1.4% larger."], "notes_on_the_results": {"notes": ["Relaxed HoPt₃: space group Pm-3m, 4 atoms in the primitive cell, 16.94 Å³ per atom, 18.39 g/cm³", "Neighbours: Ho has 12 Pt at 2.88 Å [cuboctahedron]. Pt has 4 Ho at 2.88 Å and 8 Pt at 2.88 Å [cuboctahedron].", "Formation energy: −1.081 eV per atom, from hcp Ho (space group P6_3/mmc) and fcc Pt (space group Fm-3m).", "Magnetism: no moments. No lower state came from starting with parallel spins. Ho's 4f moment is left out, since its 4f electrons are held in the core.", "Band gap (vdW-DF3-opt2): none, so it is a metal. The density of states at the Fermi level, averaged over about 0.1 eV, is 0.76 per eV per atom."]}, "run_times": {"this_calculation": ["VASP, vdW-DF3-opt2 single point, 3 runs (4 atoms, light settings): from 17 s (500 k-points) to 28 s (500 k-points, spin-polarised) on 16 vCPUs (AMD EPYC), summing to 64 s.", "The learned potential PET-OMat, finite-difference Hessian to precondition DFT's relaxation, 2 runs (4 atoms): 7 to 9 s each on 4 vCPUs (AMD EPYC).", "VASP, vdW-DF3-opt2 relaxation, 2 runs (4 atoms, 3 steps): 64 s (1,458 k-points) and 96 s (250 k-points) on 16 vCPUs.", "VASP, vdW-DF3-opt2 single point with band energies (4 atoms, 686 k-points, bands at 78 k-points): 30 s on 16 vCPUs (AMD EPYC).", "Together these used 69 vCPU-minutes."]}}